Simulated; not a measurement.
{"formula": "Ba2ZnSnSe5", "space_group": "Cmc2_1", "property": "Bader charges", "method": {"name": "r²SCAN+rVV10, with Bader's analysis of the density", "program": "our DFT code", "known_error": "In our tests on over 100 crystals, our DFT code's and VASP's mean charges of an element differed by 0.01 e in the median, and by about 0.3 e at most, in perchlorates, where our DFT code's match a calculation with all the electrons."}, "notes": ["Sites are numbered by element in the order of the structure's list, and are given only where an element's atoms differ by 0.05 e or more.", "A Bader charge is not an oxidation state: in a salt it's usually smaller, and in an alloy it also counts how the atoms share the space.", "Our own script averages the atoms' charges, and gives any maximum of the density on a bond between two like atoms of a non-metal or metalloid to those atoms.", "The values leave out spin–orbit coupling."], "caution": "The crystal's structure or ground state is in some doubt; see the notes after the results.", "structure": {"cell": {"a": 4.193, "b": 18.871, "c": 12.931}, "sites": [["Ba", "4a", 0, 0.1116, 0], ["Ba", "4a", 0, 0.1261, 0.3857], ["Zn", "4a", 0, 0.4348, 0.2581], ["Sn", "4a", 0, 0.2134, 0.6723], ["Se", "4a", 0, 0.0699, 0.6553], ["Se", "4a", 0, 0.2823, 0.0326], ["Se", "4a", 0, 0.3029, 0.3182], ["Se", "4a", 0, 0.3516, 0.6908], ["Se", "4a", 0, 0.501, 0.4144]], "relaxed_in": "r²SCAN+rVV10", "starting_structure": "a calculated one from the Alexandria database"}, "values": {"mean_charges_e": {"Ba": 1.45, "Zn": 0.78, "Sn": 1.36, "Se": -1.01}, "charges_of_unlike_sites_e": {"Se1": -0.85, "Se2": -0.99, "Se3": -0.97, "Se4": -1.06, "Se5": -1.17}, "mean_basin_volumes_Å3": {"Ba": 26.8, "Zn": 15.0, "Sn": 17.7, "Se": 33.9}}, "ground_state": {"method": "r²SCAN+rVV10", "program": "our DFT code", "energy_above_hull_meV_per_atom": 52, "magnetic_order": "none"}, "notes_on_the_results": {"notes": ["The remaining notes are on the crystal's structure and ground state.", "In r²SCAN+rVV10, a gap as narrow as this crystal's is often half the real one, or less."]}, "run_times": {"this_property": ["Our DFT code, r²SCAN+rVV10 single point with Bader charges (18 atoms, 80 k-points): 36 s on 16 vCPUs (AMD EPYC)."]}}